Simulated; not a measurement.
{"formula": "KErS2", "space_group": "R-3m", "property": "phonon spectrum", "method": {"name": "harmonic phonons by finite displacements in r²SCAN+rVV10", "program": "Our DFT code for the forces and phonopy 4.13 for the interpolation, with our own scripts for the force constants and sums", "known_error": "In our tests of r²SCAN on insulators without moments, the highest optical frequency at Γ, without any longitudinal shift, was typically 1.3% from the measured one (91 crystals) and the entropy at 298 K 1.2% (62), with nine in ten within about 6 and 4%, but one soft polar mode was 30% too low."}, "notes": ["The force constants are from frozen waves at 8 distinct wavevectors, on a superlattice that is at least 15 Å across.", "The LO–TO splitting is from Born charges and ε∞ found by perturbation theory in our DFT code with r²SCAN.", "The optical frequencies at Γ are without the shift of the longitudinal modes.", "The sums over the modes are given whether or not the crystal survives to each temperature, and leave out anharmonicity and thermal expansion.", "The sums also lack the part of the 4f electrons that are held in the core.", "An instability between the calculated wavevectors could be missed, as could a weak one to a uniform strain.", "The Debye temperature is that of a Debye spectrum with the same mean frequency, and can lie far from the usual one, which rests on the sound waves.", "The dispersion's lines are in the reciprocal axes of the conventional cell, and run from Γ up to the wave that doubles the primitive cell. A point with * is interpolated, which is least sure for the lowest branches, and can make a real mode imaginary. At ζ = 0 the longitudinal modes have their shift for that direction.", "Wavevectors q are in the reciprocal axes of the conventional cell.", "Our tests of these vibrations against measurement had no crystal with a partly filled 4f shell in the core.", "The remaining notes are on the crystal's structure and ground state.", "Er is calculated as trivalent, with its 4f electrons held in the core, so their moment and levels are left out. Its PAW file is pslibrary's, regenerated with an added f projector that was set by agreement with VASP.", "The gap in r²SCAN+rVV10 is usually too narrow, but the 4f levels that are left out, above all Pr's and Tb's, can really lie inside a wide gap, and make the real one narrower still."], "values": {"has_imaginary_modes": false, "highest_frequency_cm-1": 307, "optical_frequencies_at_gamma_cm-1": [105, 105, 173, 189, 189, 223, 223, 248, 285], "highest_longitudinal_frequency_at_gamma_cm-1": 307, "frequencies_at_zone_boundary_cm-1": {"q = (0, 0, 3/2)": [42, 42, 72, 99, 99, 162, 184, 184, 226, 226, 298, 300], "q = (0, 1/2, 1)": [77, 80, 109, 114, 142, 170, 215, 218, 227, 229, 255, 288], "q = (1/2, 0, 1/2)": [83, 83, 108, 139, 141, 146, 210, 222, 233, 234, 251, 288]}, "dispersion_cm-1": {"(ζ, 0, 0)": {"ζ = 0": [0, 0, 0, 105, 106, 173, 189, 223, 223, 248, 285, 303], "ζ = 3/8*": [78, 80, 107, 123, 143, 146, 206, 220, 224, 247, 255, 290], "ζ = 3/4": [55, 59, 92, 107, 136, 160, 202, 218, 222, 250, 266, 286], "ζ = 9/8*": [48, 51, 68, 101, 112, 161, 188, 220, 225, 225, 285, 298], "ζ = 3/2": [77, 80, 109, 114, 142, 170, 215, 218, 227, 229, 255, 288]}, "(ζ, ζ, 0)": {"ζ = 0": [0, 0, 0, 105, 106, 173, 189, 223, 223, 248, 285, 303], "ζ = 1/6*": [64, 75, 107, 112, 130, 152, 206, 216, 226, 252, 262, 290], "ζ = 1/4": [80, 95, 116, 123, 142, 150, 216, 221, 232, 247, 252, 281], "ζ = 1/3*": [83, 113, 114, 139, 140, 140, 221, 225, 226, 251, 251, 279], "ζ = 1/2": [77, 80, 109, 114, 142, 170, 215, 218, 227, 229, 255, 288]}, "(0, 0, ζ)": {"ζ = 0": [0, 0, 0, 105, 105, 188, 189, 189, 223, 223, 285, 307], "ζ = 3/8*": [15, 15, 25, 104, 104, 184, 188, 188, 223, 223, 287, 307], "ζ = 3/4*": [29, 29, 47, 103, 103, 176, 186, 186, 225, 225, 290, 305], "ζ = 9/8*": [39, 39, 65, 100, 100, 167, 185, 185, 226, 226, 294, 303], "ζ = 3/2": [42, 42, 72, 99, 99, 162, 184, 184, 226, 226, 298, 300]}}, "density_of_states": {"bin_width_cm-1": 20, "percent_of_modes": [0, 1, 3, 8, 7, 13, 5, 11, 2, 2, 11, 14, 11, 3, 8, 0]}, "mean_frequency_cm-1": 175, "mean_frequency_by_element_cm-1": {"K": 133, "Er": 107, "S": 230}, "debye_temperature_of_the_mean_frequency_K": 336, "widest_gap_cm-1": 0, "zero_point_energy_meV_per_atom": 32.6, "vibrational_free_energy_meV_per_atom": {"50 K": 32, "100 K": 29, "200 K": 10, "298 K": -19, "600 K": -150, "1000 K": -383}, "vibrational_entropy_J_per_K_mol_atoms": {"50 K": 3.2, "100 K": 10.7, "200 K": 23.7, "298 K": 32.7, "600 K": 49.5, "1000 K": 62.1}, "isochoric_heat_capacity_J_per_K_mol_atoms": {"50 K": 6.7, "100 K": 15.1, "200 K": 21.6, "298 K": 23.3, "600 K": 24.5, "1000 K": 24.8}, "isochoric_specific_heat_at_298_K_J_per_g_K": 0.345, "mean_on_site_force_constant_N_per_m": {"K": 43, "Er": 142, "S": 104}, "rms_displacement_along_one_axis_at_298_K_Å": {"K": 0.116, "Er": 0.083, "S": 0.088}, "rms_displacement_along_one_axis_at_0_K_Å": {"K": 0.059, "Er": 0.034, "S": 0.051}, "rms_displacement_by_axis_at_298_K_Å": {"K": {"c": 0.106, "perpendicular to c": 0.121}, "Er": {"c": 0.091, "perpendicular to c": 0.079}, "S": {"c": 0.09, "perpendicular to c": 0.087}}}, "structure": {"cell": {"a": 3.978, "c": 21.777}, "sites": [["K", "3a", 0, 0, 0], ["Er", "3b", 0, 0, 0.5], ["S", "6c", 0, 0, 0.2341]], "relaxed_in": "r²SCAN+rVV10", "starting_structure": "a measured one from the Crystallography Open Database"}, "ground_state": {"method": "r²SCAN+rVV10", "program": "our DFT code", "energy_above_hull_meV_per_atom": 0, "magnetic_order_without_4f_moments": "none"}, "notes_on_the_results": {"notes": ["The zone's boundary is listed only where a wave doubles the cell. The softest mode there has 81% of its kinetic energy on Er and 19% on S, and moves the atoms mostly perpendicular to c. Er moves furthest.", "The spectrum has no gap wider than 6 cm⁻¹."]}, "run_times": {"this_property": ["Our DFT code, r²SCAN+rVV10 single point, 19 runs: from 9 s (4 atoms, 256 k-points) to 46 s (8 atoms, 128 k-points) on 4 vCPUs (AMD EPYC), summing to 9.6 min.", "Our DFT code, r²SCAN+rVV10 single point, 15 runs (16 atoms, 64 k-points): 9 to 18 s each on 16 vCPUs (AMD EPYC), summing to 3.9 min.", "Our DFT code, r²SCAN DFPT permittivity and Born charges with their ground state (4 atoms, 108 k-points, 256-point k-mesh for the field's response in a reduced basis, 400-point k-mesh for the sum of the electric susceptibility): 85 s on 4 vCPUs (AMD EPYC).", "phonopy, phonon spectrum and thermal properties from given force constants (4 atoms): 2 s on 4 vCPUs (Intel Xeon).", "phonopy, phonon density of states from given force constants (4 atoms): 2 s on 4 vCPUs (Intel Xeon).", "phonopy, phonon dispersion from given force constants (4 atoms): 2 s on 4 vCPUs (Intel Xeon).", "Together these used 1.8 vCPU-hours."]}}